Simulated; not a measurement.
{"formula": "SbS2", "space_group": "P2_1", "property": "relaxed structure and formation energy", "method": {"name": "r²SCAN+rVV10", "program": "dft", "known_error": "On crystals of molecules or chains in our tests, it missed measured formation enthalpies by 0.07 eV per atom and volumes by 3% on average. Its competing phases and elements may have used any of our builds. Put on one zero, their energies agreed within 0.13 meV per atom in nine of ten, but about one magnetic run in fifty ended in another state."}, "notes": ["A learned potential took the relaxation's first steps, and DFT finished it. No distortion of lower symmetry was looked for, except any that an order of spins or orbitals brings, so the crystal may be unstable against one.", "The values with spin–orbit coupling rest on a further run, with no atom moved. All the others leave it out.", "The hull is built from a list of measured and predicted phases of these elements, in the same method. Most of those were relaxed by a learned potential and then loosely by DFT, which in a few left the potential's cell as it was.", "A label such as Sb1 counts that element's sites, in the structure's order.", "The formation energy is relative to rhombohedral Sb and orthorhombic S₈.", "The gap in r²SCAN+rVV10 is typically 20 to 30% too narrow, by our tests."], "values": {"formation_energy_eV_per_atom": -0.245, "energy_above_hull_meV_per_atom": 21, "cohesive_energy_eV_per_atom": 3.23, "band_gap_eV": 1.27, "gap_is_direct": false, "least_direct_gap_eV": 1.32, "density_g_per_cm3": 4.28, "volume_Å3_per_atom": 24.05, "magnetic_order": "none", "formation_energy_with_spin_orbit_eV_per_atom": -0.237, "band_gap_with_spin_orbit_eV": 1.23, "least_direct_gap_with_spin_orbit_eV": 1.24, "dimensions_of_bonding": 1, "is_polar": true, "nearest_neighbours_Å": {"S–S": 2.06, "Sb–S": 2.44}, "neighbours": {"Sb1, Sb2, Sb3 and Sb4": "5 S (3 at 2.44 to 2.62 and 2 at 3.04 to 3.19 Å) [more S from 3.35 Å]", "S1 and S2": "3 Sb (2 at 2.44 to 2.58 and 1 at 3.08 to 3.12 Å, the nearest two 92 to 100° apart)", "S3, S4, S7 and S8": "1 S at 2.06 Å and 2 Sb (1 at 2.58 to 2.62 and 1 at 3.04 to 3.19 Å)", "S5 and S6": "3 Sb (2 at 2.45 to 2.56 and 1 at 3.04 to 3.05 Å, the nearest two 93 to 100° apart)"}, "shortest_distances_of_other_pairs_Å": {"Sb–Sb": 3.63}, "lowest_mixture_of_other_formulas": [{"formula": "Sb2S3", "space_group": "Pnma", "share_of_atoms": 0.833, "formation_energy_eV_per_atom": -0.319, "structure_is_from": "the Materials Project"}, {"formula": "S", "share_of_atoms": 0.167}], "energy_above_that_mixture_meV_per_atom": 21}, "structure": {"cell": {"a": 7.214, "b": 10.329, "c": 8.07, "beta": 106.3}, "sites": [["Sb", "2a", 0.0103, 0, 0.131], ["Sb", "2a", 0.087, 0.0069, 0.6484], ["Sb", "2a", 0.3257, 0.763, 0.4566], ["Sb", "2a", 0.3993, 0.7649, 0.9697], ["S", "2a", 0.0726, 0.7692, 0.628], ["S", "2a", 0.0757, 0.7683, 0.1576], ["S", "2a", 0.2363, 0.4683, 0.1707], ["S", "2a", 0.2517, 0.4816, 0.7022], ["S", "2a", 0.3271, 0.998, 0.9471], ["S", "2a", 0.3293, -0.0002, 0.4702], ["S", "2a", 0.346, 0.2834, 0.1983], ["S", "2a", 0.3624, 0.2969, 0.7269]], "relaxed_in": "r²SCAN+rVV10", "before_relaxation": {"source": "a guess, made by putting other elements into another crystal's structure, and relaxing or resizing it with learned potentials", "space_group": "P2_1", "cell": {"a": 7.356, "b": 10.579, "c": 8.321, "beta": 107.04}, "sites": [["Sb", "2a", 0.0061, 0, 0.1346], ["Sb", "2a", 0.0942, 0.0045, 0.6546], ["Sb", "2a", 0.3244, 0.7746, 0.4605], ["Sb", "2a", 0.4073, 0.7734, 0.9751], ["S", "2a", 0.0801, 0.7729, 0.6246], ["S", "2a", 0.0836, 0.7758, 0.1687], ["S", "2a", 0.2307, 0.4676, 0.1573], ["S", "2a", 0.2503, 0.4839, 0.7099], ["S", "2a", 0.3278, 0.999, 0.9456], ["S", "2a", 0.3312, 0.0048, 0.4852], ["S", "2a", 0.3401, 0.2876, 0.18], ["S", "2a", 0.3595, 0.3038, 0.7313]]}}, "notes_on_the_results": {"notes": ["Through its 5 S, each Sb shares edges with 4 Sb.", "The strongest bonds, judged by their lengths, form chains, and the shortest contact between those is Sb–S at 3.04 Å.", "Another structure of this formula, one built by analogy with a form of BiS₂, in space group C2/m, whose strongest bonds, judged by their lengths, form layers, lies 14 meV per atom below the crystal. That structure has a formation energy of −0.259 eV per atom and 24.0 Å³ per atom, and is listed with 12 atoms in its primitive cell. On its own mesh of k-points, that structure's gap is 1.4 eV in r²SCAN+rVV10.", "No moments survive from a start with parallel spins.", "The band gap is indirect, from a point near k = (0.09, 0, −0.01) to a point near k = (0.22, 0, 0.18). At their nearest, the two edges' k-points lie 0.22 Å⁻¹ apart. The least direct gap lies at Γ. Here k is in the reciprocal axes of the conventional cell."]}, "run_times": {"relaxation_and_ground_state": ["The learned potential PET-MAD, first guess at the structure, which DFT may not use (24 atoms): 26 s on 4 vCPUs (AMD EPYC).", "r²SCAN+rVV10 single point (24 atoms, 20 k-points, spin-polarised): 17 s on 16 vCPUs (AMD EPYC).", "r²SCAN+rVV10 single point (24 atoms, 12 k-points): 23 s on 4 vCPUs (AMD EPYC).", "r²SCAN+rVV10 relaxation, 2 runs (24 atoms): 27 s (72 k-points, 2 steps) and 34 s (20 k-points, 11 steps) on 16 vCPUs (AMD EPYC).", "r²SCAN+rVV10 single point with band energies, 3 runs (24 atoms, 20 k-points): from 17 s (bands at 21 k-points) to 33 s (bands at 69 k-points) on 16 vCPUs (AMD EPYC), summing to 71 s.", "r²SCAN+rVV10+SOC single point with band energies (24 atoms, 12 k-points, bands at 13 k-points): 36 s on 16 vCPUs (AMD EPYC).", "Together these used 53 vCPU-minutes."]}}